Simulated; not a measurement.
{"formula": "BeTe", "space_group": "F-43m", "property": "point defect", "of": {"defect": "Mg on Be's site"}, "method": {"name": "HSE06 supercell at one k-point, with the atoms held where r²SCAN left them after a search in PBEsol, and corrected for its size", "program": "VASP 6.6.1, with our DFT code for the band gap and the permittivities, and pydefect 0.10.1 for the correction", "known_error": "This sort of defect wasn't checked systematically, but donors' levels deeper than 0.1 eV were 0.3 eV from measured ones on average, and anion vacancies' 0.5 eV."}, "notes": ["An electron that might trap itself beside it wasn't sought. Only the nearest neighbours are listed, so longer bonds may be left out.", "The remaining notes are on the crystal's structure and ground state.", "The gap in r²SCAN is typically 20 to 30% too narrow, by our tests.", "With spin–orbit coupling a gap in r²SCAN is usually too narrow, so it needn't be nearer the real one than the gap without."], "caution": "Some of these results are doubtful; see the notes after them.", "structure": {"cell": {"a": 5.658}, "sites": [["Be", "4a", 0, 0, 0], ["Te", "4c", 0.25, 0.25, 0.25]], "relaxed_in": "r²SCAN", "starting_structure": "a calculated one from the Materials Project"}, "values": {"host_band_gap_eV": 2.7, "stable_charges": [0], "transition_levels": []}, "ground_state": {"method": "r²SCAN", "program": "our DFT code", "energy_above_hull_meV_per_atom": 0, "magnetic_order": "none"}, "notes_on_the_results": {"notes": ["Charges from +2 to −2 were calculated, in a supercell of 54 atoms whose images lie 12.0 Å apart. There, at one mean-value k-point, away from Γ, VASP relaxed 13 defect structures with PBEsol, and then, with r²SCAN, the best at each charge that the defect held. A relaxation stops, often at its first step in the second functional, once it is predicted to gain under 4 meV more in the first or 8 meV in the second, and that gain is counted. One that runs out of steps may have up to 50 meV left. The size correction (after Kumagai and Oba) uses a static permittivity of 8.2.", "VASP then ran HSE06 on one of the defect's structures and on the perfect cell, with the atoms held. Those are the states that were stable in r²SCAN or might become so, and the hybrid hasn't tested any other charge. The valence-band top is the perfect cell's highest level, moved by r²SCAN's step from its k-point to the true top, and the gap of 2.7 eV is HSE06's by our DFT code. These values leave out spin–orbit coupling, which narrows the ground state's gap by 0.29 eV.", "The defect is neutral at every Fermi level, with no level found in the gap. No positive state was found to be stable in the gap. No negative state was found to be stable in the gap.", "Counting from the valence-band top, the study from r²SCAN's energies, in the same gap, has no level in the gap.", "At a charge of 0, it has 4 Te at 2.64 Å, where Be had 4 Te at 2.45 Å.", "HSE06 often makes so wide a gap too narrow, by a few tenths of an eV or, in the widest, by over 2 eV, so levels may lie further from one edge or both than is given, and one just inside the true gap may be missed."]}, "run_times": {"this_property": ["Our DFT code, r²SCAN single point (2 atoms, 6×6×6 k-mesh): 3 s on 4 vCPUs (Intel Xeon).", "Our DFT code, HSE06 single point (2 atoms, 6×6×6 k-mesh): 4 s on 16 vCPUs (Intel Xeon).", "Our DFT code, r²SCAN single point with band energies (2 atoms, 7×7×7 k-mesh, bands at 4 k-points): 6 s on 4 vCPUs (Intel Xeon).", "Our DFT code, r²SCAN DFPT Γ-point phonons, permittivity and Born charges with their ground state (2 atoms, 6×6×6 k-mesh, 6×6×6 k-mesh for the density and further k-points of its own for the field's response): 9 s on 4 vCPUs (Intel Xeon).", "pydefect, finite-size charge corrections, 12 runs: 2 s each on 4 vCPUs (AMD EPYC), summing to 24 s.", "Its runs, timed or not, include those on the perfect crystal, and the semilocal search for the defect's structures."]}}